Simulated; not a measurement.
{"formula": "Rb2PbHgCl6", "space_group": "R-3", "property": "spin–orbit splittings at the band edges", "method": {"name": "r²SCAN with spin–orbit coupling", "program": "dft", "known_error": "In our tests on 11 semiconductors with no atom heavier than tellurium, r²SCAN's split-off energies were typically 5% under the measured ones (in Carrier and Wei, arXiv:cond-mat/0403409), while its gaps are usually too narrow, and its spin splittings have had only one test against measurement (Sakano et al., arXiv:1205.3005)."}, "notes": ["The bands, and so the gap, were made self-consistent with spin–orbit coupling, with no atom moved.", "The crystal has an inversion, which with time reversal keeps every level twofold, so no band's spins are split.", "Coordinates of k are in the reciprocal axes of the conventional cell.", "The remaining notes are on the crystal's structure and ground state.", "With spin–orbit coupling a gap in r²SCAN+rVV10 is usually too narrow, so it needn't be nearer the real one than the gap without."], "caution": "The crystal's structure or ground state is in some doubt; see the notes after the results.", "structure": {"cell": {"a": 7.726, "c": 17.844}, "sites": [["Rb", "6c", 0, 0, 0.2579], ["Pb", "3a", 0, 0, 0], ["Hg", "3b", 0, 0, 0.5], ["Cl", "18f", 0.015, 0.4304, 0.2493]], "relaxed_in": "r²SCAN+rVV10", "starting_structure": "a calculated one from the Alexandria database"}, "values": {"r²SCAN_gap_without_the_coupling_eV": 2.01, "r²SCAN_gap_with_the_coupling_eV": 1.88, "valence_top_at": "zone-boundary point k = (0, 0.5, 1)", "conduction_bottom_at": "zone-boundary point k = (0.5, 0, 0.5)", "valence_spin_splitting_meV": 0, "valence_spin_splitting_coefficient_α_eV_Å": 0, "conduction_spin_splitting_meV": 0, "conduction_spin_splitting_coefficient_α_eV_Å": 0}, "ground_state": {"method": "r²SCAN+rVV10", "program": "dft", "energy_above_hull_meV_per_atom": 40, "magnetic_order": "none"}, "notes_on_the_results": {"notes": ["Without the coupling, neither edge is a threefold level that lies clear of the other bands, so no split-off energy is given.", "The remaining notes are on the crystal's structure and ground state.", "Spin–orbit coupling narrows the gap in r²SCAN+rVV10 little, if at all. In our tests on such compounds of Pb, Bi or Po, that gap was typically 20 to 30% narrower than HSE06's, which may itself be too wide."]}, "run_times": {"this_property": ["r²SCAN single point, 2 runs (10 atoms): 5 s (3×3×3 k-mesh) and 8 s (5×5×5 k-mesh) on 4 vCPUs (Intel Xeon).", "r²SCAN single point with band energies, 3 runs (10 atoms, 3×3×3 k-mesh): from 9 s (bands at 15 k-points) to 16 s (bands at 48 k-points) on 4 vCPUs (Intel Xeon), summing to 36 s.", "r²SCAN+SOC single point with band energies (10 atoms, 3×3×3 k-mesh, with a search for the band edges over many further k-points): 13 s on 16 vCPUs (Intel Xeon).", "Together these used 6.7 vCPU-minutes."]}}